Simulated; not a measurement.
{"formula": "MnFeSe2", "space_group": "P-4m2", "property": "Bader charges", "method": {"name": "r²SCAN+rVV10, with Bader's analysis of the density", "program": "our DFT code", "known_error": "In our tests on over 100 crystals, our DFT code's and VASP's mean charges of an element differed by 0.01 e in the median, and by about 0.3 e at most, in perchlorates, where our DFT code's match a calculation with all the electrons."}, "notes": ["A Bader charge is not an oxidation state: in a salt it's usually smaller, and in an alloy it also counts how the atoms share the space.", "Our own script averages the atoms' charges, and gives any maximum of the density on a bond between two like atoms of a non-metal or metalloid to those atoms.", "The remaining notes are on the crystal's structure and ground state.", "r²SCAN's large moments can open a gap in a chalcogenide or pnictide of Fe, Co or Ni that is really a metal, as FeSe is, though a real gap may also be over twice as wide.", "r²SCAN+rVV10 can choose the wrong magnetic order, or give one to a crystal that really has none."], "caution": "The crystal's structure or ground state is in some doubt; see the notes after the results.", "structure": {"cell": {"a": 3.998, "c": 5.512}, "sites": [["Mn", "1a", 0, 0, 0], ["Fe", "1b", 0.5, 0.5, 0], ["Se", "2g", 0, 0.5, 0.2641]], "relaxed_in": "r²SCAN+rVV10", "starting_structure": "a calculated one from the Alexandria database"}, "values": {"mean_charges_e": {"Mn": 0.96, "Fe": 0.77, "Se": -0.87}, "mean_basin_volumes_Å3": {"Mn": 13.0, "Fe": 13.5, "Se": 30.8}}, "ground_state": {"method": "r²SCAN+rVV10", "program": "our DFT code", "energy_above_hull_meV_per_atom": 87, "magnetic_order": "antiferromagnetic"}, "notes_on_the_results": {"notes": ["The remaining notes are on the crystal's structure and ground state.", "The crystal's relaxation moved far from the starting structure.", "In its magnetic order, a distortion strains the crystal by up to 1.7% and shifts atoms by up to 0.07 Å, which is averaged out in the structure that is given."]}, "run_times": {"this_property": ["Our DFT code, r²SCAN+rVV10 single point with Bader charges (16 atoms, 120 k-points, spin-polarised): 54 s on 16 vCPUs (AMD EPYC)."]}}